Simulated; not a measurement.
{"formula": "CsCaBi", "space_group": "P4/nmm", "property": "band gap", "method": {"name": "HSE06, without phonons or spin–orbit coupling, but for the values that name the coupling", "program": "dft", "known_error": "In our tests on 56 compounds of Tl, Pb or Bi, HSE06 without spin–orbit coupling missed the measured gap by 0.5 eV on average, and was usually too wide."}, "notes": ["HSE06's band edges were sought on its k-mesh, at points where the ground state's bands lie at or near their edges, and where its own levels pointed to a narrower gap. So a place that symmetry doesn't fix is usually taken from those bands, and is only rough.", "The change that spin–orbit coupling makes to the gap is from HSE06 made self-consistent with it.", "In our tests on 16 gaps under 4 eV, HSE06 with the coupling was 0.2 eV narrower than measured on average, and it can be 1 eV narrower in an ionic crystal.", "Coordinates of k are in the reciprocal axes of the conventional cell."], "structure": {"origin_choice": 2, "cell": {"a": 5.478, "c": 8.882}, "sites": [["Cs", "2c", 0.25, 0.25, 0.3652], ["Ca", "2a", 0.75, 0.25, 0], ["Bi", "2c", 0.25, 0.25, 0.809]], "relaxed_in": "r²SCAN+rVV10", "starting_structure": "a calculated one, made by putting other elements into a structure from the Materials Project or the Crystallography Open Database and relaxing it with the learned potential PET-OMat"}, "values": {"band_gap_eV": 1.65, "gap_type": "indirect", "valence_top_at": "near k = (0.2, 0.2, 0)", "conduction_bottom_at": "Γ", "least_direct_gap_eV": 1.81, "least_direct_gap_at": "Γ", "band_gap_with_spin_orbit_eV": 1.24, "least_direct_gap_with_spin_orbit_eV": 1.35}, "ground_state": {"method": "r²SCAN+rVV10", "program": "dft", "energy_above_hull_meV_per_atom": 0, "band_gap_eV": 1.55, "band_gap_with_spin_orbit_eV": 1.2, "magnetic_order": "none"}, "run_times": {"this_property": ["HSE06 single point with band energies, 2 runs (6 atoms): 5 s (18 k-points, bands at 1 k-point) and 18 s (75 k-points, bands at 6 k-points) on 16 vCPUs (Intel Xeon).", "HSE06+SOC single point with band energies (6 atoms, 18 k-points, bands at 1 k-point): 34 s on 16 vCPUs (Intel Xeon).", "Together these used 15 vCPU-minutes."]}}